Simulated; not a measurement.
{"formula": "TlCu2O2", "space_group": "Imma", "property": "Bader charges", "method": {"name": "r²SCAN+U (U = 3 eV on Cu), with Bader's analysis of the density", "program": "our DFT code", "known_error": "In our tests on over 100 crystals, our DFT code's and VASP's mean charges of an element differed by 0.01 e in the median, and by about 0.3 e at most, in perchlorates, where our DFT code's match a calculation with all the electrons."}, "notes": ["Sites are numbered by element in the order of the structure's list, and are given only where an element's atoms differ by 0.05 e or more.", "A Bader charge is not an oxidation state: in a salt it's usually smaller, and in an alloy it also counts how the atoms share the space.", "Our own script averages the atoms' charges, and gives any maximum of the density on a bond between two like atoms of a non-metal or metalloid to those atoms.", "The values leave out spin–orbit coupling.", "The remaining notes are on the crystal's structure and ground state.", "A non-collinear magnetic order, of which none was calculated, may be lower.", "In our tests on ten oxides and oxychlorides of divalent Cu, the gap in r²SCAN with a U missed measured ones by 0.4 eV on average, and was from 1.0 too narrow to 0.4 too wide.", "r²SCAN+U can choose the wrong magnetic order, or give one to a crystal that really has none.", "Where Cu is beyond divalent, the gap and the moments can be false: r²SCAN with a U gave both to LaCuO₃, whose films are paramagnetic metals (Wang et al., arXiv:2504.07369, 2025)."], "structure": {"cell": {"a": 5.5, "b": 6.05, "c": 9.057}, "sites": [["Tl", "4e", 0, 0.25, 0.6089], ["Cu", "4a", 0, 0, 0], ["Cu", "4c", 0.25, 0.25, 0.25], ["O", "8h", 0, 0.0319, 0.2021]], "relaxed_in": "r²SCAN+U (U = 3 eV on Cu)", "starting_structure": "a measured one from the Crystallography Open Database"}, "values": {"mean_charges_e": {"Tl": 0.65, "Cu": 0.81, "O": -1.13}, "charges_of_unlike_sites_e": {"Cu1": 0.55, "Cu2": 1.07}, "mean_basin_volumes_Å3": {"Tl": 25.7, "Cu": 13.0, "O": 11.8}}, "ground_state": {"method": "r²SCAN+U", "program": "our DFT code", "energy_above_hull_meV_per_atom": 0, "magnetic_order": "antiferromagnetic"}, "run_times": {"this_property": ["Our DFT code, r²SCAN+U single point with Bader charges (20 atoms, 128 k-points, spin-polarised): 50 s on 16 vCPUs (AMD EPYC)."]}}